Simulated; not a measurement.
{"formula": "TiNiSn", "space_group": "F-43m", "property": "relaxed structure and ground state", "method": {"name": "PBEsol", "program": "VASP 6.6.1", "in_general": "The crystal is relaxed with density functional theory in VASP, a plane-wave PAW code, using PBEsol, a GGA functional, with spin. DFT starts from a learned potential's guess (PET-MAD or PET-OMat) where that lies near the starting structure, and from the starting structure too where the guess goes far. A few collinear magnetic orders are tried wherever a moment survives, and the relaxation keeps the starting symmetry unless such an order lowers it. All this is at 0 K, for perfectly ordered crystals, without zero-point energy, spin–orbit coupling, a Hubbard U or long-range dispersion forces. VASP gives the energies, forces and stresses, and our own optimiser moves the atoms and the cell, with the stress corrected for the finite cutoff."}, "structure": {"cell": {"a": 5.868}, "sites": [["Ti", "4a", 0, 0, 0], ["Ni", "4c", 0.25, 0.25, 0.25], ["Sn", "4b", 0.5, 0.5, 0.5]], "relaxed_in": "PBEsol", "starting_structure": "a calculated one from the Materials Project", "before_relaxation": {"space_group": "F-43m", "cell": {"a": 5.907}, "sites": [["Ti", "4a", 0, 0, 0], ["Ni", "4c", 0.25, 0.25, 0.25], ["Sn", "4b", 0.5, 0.5, 0.5]]}}, "values": {"volume_Å3_per_atom": 16.84, "density_g_per_cm3": 7.4, "formation_energy_eV_per_atom": -0.58, "band_gap_eV": 0.46, "least_direct_gap_eV": 1.22, "magnetic_order": "none"}, "notes_on_the_results": {"notes": ["Relaxed TiNiSn: space group F-43m, 3 atoms in the primitive cell, 16.84 Å³ per atom, 7.40 g/cm³", "Neighbours: Ti has 4 Ni at 2.54 Å and 6 Sn at 2.93 Å. Ni has 4 Ti at 2.54 Å and 4 Sn at 2.54 Å. Sn has 4 Ni at 2.54 Å and 6 Ti at 2.93 Å.", "Formation energy: −0.580 eV per atom, from ω-Ti (space group P6/mmm; PBEsol puts this form 14 meV per atom lower than hcp Ti), ferromagnetic fcc Ni (space group Fm-3m) and white Sn (space group I4_1/amd; PBEsol puts this form 30 meV per atom lower than grey Sn).", "Magnetism: no moments survive from a start with parallel spins.", "Band gap (PBEsol): 0.46 eV, indirect, from Γ to X. The least direct gap is 1.22 eV, at X."]}, "run_times": {"this_calculation": ["VASP, PBEsol single point, 3 runs (3 atoms): from 15 s (5×5×5 k-mesh, spin-polarised, light settings) to 17 s (8×8×8 k-mesh) on 16 vCPUs (AMD EPYC), summing to 47 s.", "The learned potential PET-OMat, finite-difference Hessian to precondition DFT's relaxation (3 atoms): 7 s on 4 vCPUs (Intel Xeon).", "VASP, PBEsol relaxation (3 atoms, 6×6×6 k-mesh, 3 steps): 33 s on 16 vCPUs (AMD EPYC).", "VASP, PBEsol single point with band energies (3 atoms, 7×7×7 k-mesh, bands at 133 k-points): 24 s on 16 vCPUs (Intel Xeon).", "Together these used 28 vCPU-minutes."]}}